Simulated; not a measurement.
{"formula": "RbC8", "space_group": "Fddd", "property": "sound speeds, the Debye temperature, and rough estimates of the thermal conductivity", "method": {"name": "Christoffel's equation for sound, starting from the crystal as relaxed in LDA", "program": "dft", "run_in": "LDA", "by_quantity": ["Debye temperature, longitudinal speed of sound, transverse speed of sound: LDA, from the elastic constants"], "in_general": "The elastic constants, from strained cells in the ground state's own method, give the speeds and the Debye temperature. Cahill's model gives the conductivity of a glass, and Slack's formula a rough one for the crystal, with no scattering calculated and the anharmonicity guessed from Poisson's ratio. In our test on 51 measured crystals, with r²SCAN's elastic constants, Slack's was typically off by a factor of 2.6, either way. The ground state's own program gives the stresses. Our own scripts fit the elastic constants to them, and apply the published formulas."}, "values": {"longitudinal_sound_speed_of_a_polycrystal_in_km/s": 9.01, "shear_sound_speed_of_a_polycrystal_in_km/s": 5.35, "Debye_mean_of_the_sound_speeds_in_km/s": 3.01, "highest_sound_speed_in_any_direction_in_km/s": 15.63, "lowest_sound_speed_in_any_direction_in_km/s": 1.39, "acoustic_impedance_of_a_polycrystal_in_MRayl": 23.7, "Debye_temperature_from_the_elastic_constants_in_K": 384, "least_lattice_thermal_conductivity_at_300_K_by_Cahill's_model_in_W/(m_K)": 1.44, "lattice_thermal_conductivity_at_300_K_by_Slack's_formula_in_W/(m_K)": null}, "structure": {"origin_choice": 2, "cell": {"a": 4.923, "b": 8.527, "c": 21.796}, "sites": [["Rb", "8a", 0.125, 0.125, 0.125], ["C", "32h", 0.125, 0.2916, 0], ["C", "32h", 0.1249, 0.2917, 0.5013]], "relaxed_in": "LDA", "starting_structure": "a calculated one from the Alexandria database"}, "notes_on_the_results": {"notes": ["Sound, from the elastic constants by the DFT code's LDA: in a polycrystal 9.01 km/s lengthwise and 5.35 in shear, from a bulk modulus of 113 GPa, a shear modulus of 75.5 GPa and a density of 2.64 g/cm³. Its acoustic impedance is 23.7 MRayl.", "The three waves' speeds in km/s are 15.63, 10.11 and 1.39 along a; 15.63, 10.11 and 1.53 along b; 4.68, 1.53 and 1.39 along c. Over all directions they range from 1.39 to 15.63.", "Debye temperature: 384 K, from a mean speed of 3.01 km/s, which is over the single crystal's directions and weights the slowest waves most.", "Cahill's model gives 1.44 W/(m K) at 300 K for the conductivity that its lattice would have as a glass, which is roughly the least that it could have.", "In LDA it is a metal, whose electrons carry and scatter heat, so Slack's estimate is left out."]}, "run_times": {"this_calculation": ["LDA relaxation in a fixed cell for the elastic constants, 6 runs (18 atoms, 14×14×14 k-mesh, 5 steps): 69 s to 3.4 min each on 16 vCPUs, summing to 11 min."]}}